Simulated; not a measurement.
{"formula": "LaInO3", "space_group": "Pnma", "property": "relaxed structure and ground state", "method": {"name": "vdW-DF3-opt2", "program": "VASP 6.6.1", "in_general": "The crystal is relaxed with density functional theory in VASP, a plane-wave PAW code, using vdW-DF3-opt2, a nonlocal van der Waals functional, with spin. DFT starts from a learned potential's guess (PET-MAD or PET-OMat) where that lies near the starting structure, and from the starting structure too where the guess goes far. A few collinear magnetic orders are tried wherever a moment survives, and the relaxation keeps the starting symmetry unless such an order lowers it. All this is at 0 K, for perfectly ordered crystals, without zero-point energy, spin–orbit coupling or a Hubbard U. VASP gives the energies, forces and stresses, and our own optimiser moves the atoms and the cell, with the stress corrected for the finite cutoff."}, "structure": {"cell": {"a": 5.973, "b": 8.244, "c": 5.727}, "sites": [["La", "4c", 0.0566, 0.25, 0.4835], ["In", "4a", 0, 0, 0], ["O", "4c", 0.4524, 0.25, 0.6167], ["O", "8d", 0.1968, 0.5612, 0.6937]], "relaxed_in": "vdW-DF3-opt2", "starting_structure": "a measured one from the Crystallography Open Database", "before_relaxation": {"space_group": "Pnma", "cell": {"a": 5.94, "b": 8.216, "c": 5.723}, "sites": [["La", "4c", 0.0551, 0.25, 0.4831], ["In", "4a", 0, 0, 0], ["O", "4c", 0.471, 0.25, 0.615], ["O", "8d", 0.209, 0.5623, 0.692]]}}, "values": {"volume_Å3_per_atom": 14.1, "density_g_per_cm3": 7.11, "formation_energy_eV_per_atom": -2.707, "band_gap_eV": 2.84, "least_direct_gap_eV": 2.84, "magnetic_order": "none"}, "measured": ["Measured at 295 K: a = 5.940 Å, b = 8.216 Å and c = 5.723 Å (Park et al., Acta Crystallographica C, 2003; COD 2013696). The relaxed volume is 1.0% larger. In the measured cell, the relaxed fractional coordinates put every atom within 0.12 Å of its measured place."], "notes_on_the_results": {"notes": ["Relaxed LaInO₃: space group Pnma, 20 atoms in the primitive cell, 14.10 Å³ per atom, 7.11 g/cm³", "Neighbours: La has 8 O at 2.37 to 2.96 Å [1 more O at 3.49 Å]. In has 6 O (2 at 2.17, 2 at 2.18 and 2 at 2.19 Å) [InO₆ octahedron]. O1 has 2 In at 2.19 Å and 2 La at 2.37 and 2.48 Å. O2 has 2 In at 2.17 and 2.18 Å and 3 La (1 at 2.40, 1 at 2.71 and 1 at 2.96 Å). The shortest La–In distance is 3.36 Å.", "Formation energy: −2.707 eV per atom, from double hcp La (space group P6_3/mmc), tetragonal In (space group I4/mmm) and O₂ molecules.", "Magnetism: no moments survive from a start with parallel spins.", "Band gap (vdW-DF3-opt2): 2.84 eV, direct, at Γ."]}, "run_times": {"this_calculation": ["VASP, vdW-DF3-opt2 single point, 2 runs (20 atoms): 2.2 min (24 k-points, spin-polarised, light settings) and 2.8 min (72 k-points) on 32 vCPUs (Intel Xeon).", "The learned potential PET-OMat, finite-difference Hessian to precondition DFT's relaxation (20 atoms): 11 s on 4 vCPUs (Intel Xeon).", "VASP, vdW-DF3-opt2 relaxation (20 atoms, 24 k-points, 4 steps): 6.3 min on 32 vCPUs (Intel Xeon).", "VASP, vdW-DF3-opt2 single point with band energies (20 atoms, 36 k-points, bands at 76 k-points): 14 min on 32 vCPUs (AMD EPYC).", "Together these used 13 vCPU-hours."]}}